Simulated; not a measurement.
{"formula": "YCoC", "space_group": "P4_2/mmc", "property": "lattice thermal conductivity", "of": {"temperature_K": 600}, "method": {"name": "the phonons' Boltzmann equation with three-phonon, four-phonon and isotope scattering but none by electrons or spins, and wave-like tunnelling between branches, on forces from r²SCAN", "program": "The DFT code, phono3py 4.13 and FourPhonon 1.3, with our own scripts for the force constants", "known_error": "In our test on six metals, against the lattice's part in published calculations that have the electrons' scattering, three came within 15% and three were about 2 to 4 times too high, and four carbides and nitrides that we checked for their high values were 4 to 9 times too high."}, "notes": ["The crystal is taken as perfectly ordered, and any mixing of its elements on one kind of site, as in a solid solution, would usually lower the conductivity, and greatly if their masses differ widely.", "The conductivity is a mean over directions, for the perfect lattice as it is at 0 K, whether or not that survives to this temperature.", "The force constants were fitted to the forces in 28 randomly displaced supercells, without the long-range forces of Born charges, which need a gap.", "In r²SCAN the crystal has no gap, or one of under 0.1 eV. Heat that electrons carry, which is most of a good metal's, is left out, and so is their scattering of phonons. In our test, InAs, InSb and black phosphorus, whose calculated gaps are under 0.1 eV, came within 13% of their measured conductivities. Cu, TiC and θ-TaN came within 15% of the lattice's part in published calculations that have that scattering, but W was 4 times as high. Al was about 2 to 3.5 times as high as published even without it.", "The strongest bonds set the cubic forces' share, which says little of a loosely held atom.", "The carriers' medians are weighted by the heat that each mode carries, and that of the free path needn't be the product of the other two. These medians follow whichever modes still carry the heat, so more scattering can raise them.", "The carriers' speed along a direction is only its part that way, and the figures that name no direction are of the mean.", "Branches are counted from the lowest at each wavevector.", "The phonons' mesh has 2,025 wavevectors, and a listed mode's share of the heat is that of all its equivalent wavevectors together. The modes nearest Γ also stand for the longer waves that the mesh misses, so their shares, and those of the lowest frequencies, depend on the mesh. The four-phonon rates are sampled at random, so the lifetime and share of a mode that is scattered mostly that way can be far off.", "Tunnelling between branches is in the conductivity, and is left out of the shares of the heat and of the medians. Tunnelling isn't calculated again for any figure in grains, with one isotope or without four-phonon scattering.", "The grains' walls are taken to scatter every phonon.", "The heat capacity and the diffusivity too are the vibrations' alone.", "The supercells' electrons are smeared by 0.2 eV, which weakens any anomaly that comes from the Fermi surface.", "Wavevectors q are in the reciprocal axes of the conventional cell.", "The remaining notes are on the crystal's structure and ground state.", "r²SCAN can give a metal moments that are too large, or that the real one lacks, and can choose the wrong order."], "structure": {"cell": {"a": 3.632, "c": 6.946}, "sites": [["Y", "2e", 0, 0, 0.25], ["Co", "2b", 0.5, 0.5, 0], ["C", "2c", 0, 0.5, 0]], "relaxed_in": "r²SCAN", "starting_structure": "a calculated one from the Materials Project"}, "values": {"conductivity_W_per_m_K": 17, "conductivity_by_axis_W_per_m_K": {"a": 22, "b": 22, "c": 7.1}, "isotopically_pure_conductivity_W_per_m_K": 17, "conductivity_in_100_nm_grains_W_per_m_K": 13, "lattice_thermal_diffusivity_mm2_per_s": 6.6, "isochoric_heat_capacity_MJ_per_m3_K": 2.54, "heat_carriers": {"median_free_path_nm": 23, "median_speed_km_per_s": 2.9, "median_lifetime_ps": 8.8, "percent_of_heat_capacity_that_carries_half_the_heat": 6.8}, "heat_carriers_along_the_best_direction": {"median_speed_km_per_s": 2.6, "median_lifetime_ps": 8.5, "percent_of_heat_capacity_that_carries_half_the_heat": 3.6}, "heat_carriers_along_the_worst_direction": {"median_speed_km_per_s": 1.7, "median_lifetime_ps": 12, "percent_of_heat_capacity_that_carries_half_the_heat": 1.2}, "frequency_below_which_heat_is_carried_cm-1": {"50%": 150, "90%": 291}, "percent_of_heat_by_frequency_cm-1": {"0 to 50": 8, "50 to 100": 17, "100 to 150": 25, "150 to 200": 29, "200 to 250": 9, "250 to 300": 3, "300 to 350": 3, "350 to 400": 0, "400 to 450": 0, "450 to 500": 3, "over 500": 2}, "percent_of_heat_by_branch": {"1": 10, "2": 10, "3": 15, "4": 7, "5": 8, "6": 15, "7 to 18": 34}, "modes_that_carry_the_most_heat": [{"branch": 3, "at": "q = (1/15, 0, 1/9)", "equivalent_wavevectors": 8, "frequency_cm-1": 50, "speed_km_per_s": 5.7, "lifetime_ps": 19, "percent_of_heat": 1.0}, {"branch": 3, "at": "q = (0, 0, 1/9)", "equivalent_wavevectors": 2, "frequency_cm-1": 32, "speed_km_per_s": 5.9, "lifetime_ps": 63, "percent_of_heat": 1.0}, {"branch": 3, "at": "q = (1/15, 1/15, 0)", "equivalent_wavevectors": 4, "frequency_cm-1": 51, "speed_km_per_s": 5.3, "lifetime_ps": 31, "percent_of_heat": 0.8}, {"branch": 3, "at": "q = (1/15, 1/15, 1/9)", "equivalent_wavevectors": 8, "frequency_cm-1": 57, "speed_km_per_s": 5.0, "lifetime_ps": 20, "percent_of_heat": 0.7}, {"branch": 6, "at": "q = (7/15, 1/15, 4/9)", "equivalent_wavevectors": 16, "frequency_cm-1": 154, "speed_km_per_s": 5.7, "lifetime_ps": 9.5, "percent_of_heat": 0.7}, {"branch": 6, "at": "q = (1/3, 1/15, 1/9)", "equivalent_wavevectors": 16, "frequency_cm-1": 155, "speed_km_per_s": 5.2, "lifetime_ps": 11, "percent_of_heat": 0.7}, {"branch": 3, "at": "q = (1/15, 0, 0)", "equivalent_wavevectors": 4, "frequency_cm-1": 43, "speed_km_per_s": 6.2, "lifetime_ps": 18, "percent_of_heat": 0.7}, {"branch": 2, "at": "q = (1/15, 0, 1/9)", "equivalent_wavevectors": 8, "frequency_cm-1": 31, "speed_km_per_s": 3.7, "lifetime_ps": 30, "percent_of_heat": 0.7}], "heat_capacity_weighted_anharmonic_linewidth_percent_of_frequency": 0.76, "cubic_forces_at_classical_thermal_displacements_percent_of_harmonic": 21, "four_phonon_percent_of_heat_carrying_phonons_scattering": 19, "tunnelling_percent_of_conductivity": 2}, "ground_state": {"method": "r²SCAN", "program": "dft", "energy_above_hull_meV_per_atom": 0, "magnetic_order": "antiferromagnetic"}, "notes_on_the_results": {"notes": ["The forces are those of its antiferromagnetic order at 0 K. Its spins then have less symmetry than the crystal, so the fit averages the force constants over their domains, and misses the harmonic forces by 2.0%. Heat that the spins carry is left out, and so is their scattering of phonons.", "The conductivity would be 36% higher without four-phonon scattering, and 5% lower in the relaxation-time approximation.", "Our own correction for the longest sound waves, which phono3py's mesh samples poorly, gives 3% of the conductivity.", "A separate calculation of its harmonic spectrum, by frozen waves, found no imaginary mode at its own wavevectors."]}, "run_times": {"this_property": ["Drawing of randomly displaced supercells: 1 s on 4 vCPUs (AMD EPYC).", "r²SCAN single point, 30 runs (spin-polarised): from 7.1 min (72 atoms, 18 k-points) to 3.4 h (120 atoms, 16 k-points) on 16 vCPUs, summing to 26 h.", "r²SCAN single point, 2 runs (120 atoms, 40 k-points, spin-polarised): 63 to 64 min each on 32 vCPUs (Intel Xeon).", "phono3py and FourPhonon, phonon Boltzmann transport with three-phonon scattering and randomly sampled four-phonon processes, after a fit of force constants to given forces (6 atoms, 2,025 three-phonon q-points): 3.5 min on 16 vCPUs (AMD EPYC).", "Together these used 484 vCPU-hours."]}}